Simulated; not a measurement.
{"formula": "Rb2NaTiCl6", "space_group": "Immm", "property": "magnetic ground state among collinear orders", "method": {"name": "r²SCAN+U+rVV10 (U = 1.4 eV on Ti)", "program": "dft", "known_error": "On oxides and halides with a U in our tests, it told rightly whether a magnet has a net moment or is an antiferromagnet in 158 of 184, missed measured ordered moments by 0.3 μB on average, and gave an order to 10 of 11 that really have none. Its competing phases and elements may have used any of our builds. Put on one zero, their energies agreed within 0.13 meV per atom in nine of ten, but about one magnetic run in fifty ended in another state."}, "notes": ["The moments are spins alone, and a site's is that within a sphere whose radius is about 0.4 of its atom's shortest bond.", "In our tests on five chlorides and bromides, the gap in r²SCAN with a U was up to 1.5 eV too narrow.", "A U can give moments to a compound with one d electron that really has none, as it does the metal SrVO₃, and VO₂, whose ions really pair.", "With a U, an order of the d orbitals can distort a crystal far more than it really does."], "caution": "Some of these results are doubtful; see the notes after them.", "structure": {"cell": {"a": 7.154, "b": 7.223, "c": 10.224}, "sites": [["Rb", "4i", 0, 0, 0.2508], ["Na", "2b", 0, 0.5, 0.5], ["Ti", "2d", 0.5, 0, 0.5], ["Cl", "4j", 0.5, 0, 0.2611], ["Cl", "8n", 0.2371, 0.2618, 0]], "relaxed_in": "r²SCAN+U+rVV10 (U = 1.4 eV on Ti)", "starting_structure": "a calculated one from the Alexandria database"}, "values": {"magnetic_order": "ferromagnetic", "kind_of_order_is_decided_in_this_method": false, "net_moment_μB_per_formula_unit": 1.0, "magnetisation_T": 0.044, "site_moments_μB": {"Ti": 0.83}, "list_of_orders": [{"order": "spins opposed in all of the Ti–Ti pairs at 7.15 Å and 3/5 at 7.21 Å", "energy_meV_per_magnetic_atom": -0.1}, {"order": "spins opposed in all of the Ti–Ti pairs at 7.15 Å and 2/5 at 7.21 Å", "energy_meV_per_magnetic_atom": -0.1}, {"order": "spins opposed in none of the Ti–Ti pairs at 7.15 Å and 4/5 at 7.21 Å", "energy_meV_per_magnetic_atom": -0.1}, {"order": "spins opposed in none of the Ti–Ti pairs at 7.15 Å and 3/5 at 7.21 Å", "energy_meV_per_magnetic_atom": -0.1}, {"order": "parallel spins", "energy_meV_per_magnetic_atom": 0}]}, "ground_state": {"method": "r²SCAN+U+rVV10", "program": "dft", "energy_above_hull_meV_per_atom": 0}, "notes_on_the_results": {"notes": ["By their coarse meshes of k-points, the list's energies can be several meV off.", "The crystal's structure is within 0.1 Å of space group Fm-3m.", "The crystal's relaxation began in space group Fm-3m with 10 atoms in the primitive cell, and didn't keep that symmetry.", "The magnetic order is undecided, since the lowest states are too close to rank with confidence. One of them has opposed spins and no net moment, and the values are for another. The spins lie 7.2 Å or more apart and hardly couple, so they would be paramagnetic at all but the lowest temperatures.", "No state is clearly lower than this one, of those found from six collinear starts. The list's distances and energies, per Ti, are from rougher runs with fewer k-points, on the structure relaxed from parallel spins. With the full k-points, and relaxed only where that promised a gain, the best other state lies 0.1 meV per Ti lower. That is so slight that parallel spins are shown by convention. The gap depends on the order: in r²SCAN+U+rVV10 and on the same k-points, another state, with opposed spins and no net moment, has a gap that is 0.20 eV wider. The list leaves out the state without moments, which lies at +923.", "The electrons with a U may settle in several states, and this is the lowest that a search found in this cell. The orbitals with a U have less symmetry than the starting structure, and the atoms were free to follow. A run that starts from free atoms' orbitals, with high parallel spins, ends instead in a metal. That lies 59 meV per atom above the lowest state that a search of the orbitals finds, with both on a starting guess that a learned potential had relaxed and DFT hadn't."]}}